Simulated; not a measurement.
{"formula": "MgSeO3·2H2O", "space_group": "P2_1/c", "property": "large polarons", "method": {"name": "r²SCAN, by Fröhlich's model and Feynman's solution of it, from the band masses, the Born charges and the vibrations at Γ", "program": "dft", "known_error": "In our tests on six simple semiconductors and halides, the electrons' coupling lay within 20% of the value that follows from measurements in five (listed by Devreese, arXiv:cond-mat/0004497) and was half of it in CuCl (whose measured phonon we took from memory), and holes, edges of d or f bands and compounds of Pb, Bi or Po weren't tested."}, "notes": ["Spin–orbit coupling is left out. Where an edge is made of the levels of Se, other than s levels, it can change that carrier's mass severalfold, and the other values change with the mass.", "Masses are in electron masses, at the polar phonons' energy from each band edge, and α is the Fröhlich coupling. The model leaves out short-range forces, which can trap a carrier whatever its α.", "Here k is in the reciprocal vectors of the cell that is given.", "The remaining notes are on the crystal's structure and ground state.", "The gap in r²SCAN is typically 20 to 30% too narrow, by our tests."], "structure": {"cell": {"a": 6.476, "b": 8.741, "c": 9.217, "beta": 125.24}, "sites": [["Mg", "4e", 0.1669, 0.1384, 0.0166], ["H", "4e", 0.0764, 0.1291, 0.6416], ["H", "4e", 0.298, 0.0688, 0.6294], ["H", "4e", 0.3137, -0.017, 0.2998], ["H", "4e", 0.435, 0.147, 0.3742], ["Se", "4e", 0.2336, 0.6538, 0.337], ["O", "4e", 0.0908, 0.6715, 0.7632], ["O", "4e", 0.136, 0.5942, 0.4652], ["O", "4e", 0.1607, 0.1422, 0.5818], ["O", "4e", 0.4116, 0.0645, 0.292], ["O", "4e", 0.4622, 0.2014, 0.0044]], "relaxed_in": "r²SCAN", "starting_structure": "a measured one from the Crystallography Open Database"}, "values": {"electron_frohlich_coupling": 4.43, "electron_polaron_binding_meV": 337, "electron_polaron_mass_m_e": 7.8, "hole_frohlich_coupling": 6.83, "hole_polaron_binding_meV": null, "hole_polaron_mass_m_e": null, "mean_longitudinal_polar_phonon_meV": 72}, "ground_state": {"method": "r²SCAN", "program": "dft", "energy_above_hull_meV_per_atom": 0, "magnetic_order": "none"}, "notes_on_the_results": {"notes": ["ε∞ is 2.69 and ε₀ is 5.86, and 1/ε∞ − 1/ε₀, as a mean over directions, is 0.201. The longitudinal polar modes that screen most lie between 27 and 111 meV. One mean stands for them only roughly.", "Electrons, at the zone-boundary point k = (0.5, 0, 0): the conductivity mass is 2.3, and α uses ⟨√m⟩² = 2.3. Summed over the polar modes, α is 4.43, and with a mean phonon of 71 meV the length √(ħ/2mω) is 4.8 Å. The polaron is bound by 337 meV, and its mass is 7.8. With the band's anisotropy, the coupling adds to the polaron's mass, to first order, as α = 5.03 would in a round band. By direction and band, the masses run from about 1.1 to 4.7 or more, so one mass stands for them only roughly. So heavy a carrier, with so short a length, may really be a small polaron, which this model doesn't describe.", "Holes, at Γ: the conductivity mass is 7.3, and α uses ⟨√m⟩² = 5.4. Summed over the polar modes, α is 6.83, and with a mean phonon of 72 meV the length √(ħ/2mω) is 3.1 Å. The polaron is bound by 563 meV, and its mass is 100. By direction and band, the masses run from about 2.7 to 8.5 or more, so one mass stands for them only roughly. The polaron's binding and mass count as no value, since so strongly coupled a carrier may well trap itself and hop, which a large polaron's model doesn't describe. Many carriers would lie further from the edge than the band was followed, so the conductivity mass and the polaron's mass are rough.", "Each band within 0.12 eV of an edge is calculated out to 0.4 Å⁻¹ from it, and interpolated smoothly between the calculated directions. The conductivity mass is from the carriers' mean squared speed in those bands, by Boltzmann's weights. Their kT is set to two fifths of the phonons' energy, so that a parabolic band's current would be carried at that energy.", "For the coupling and the range of masses, a band is taken as a parabola in each direction, which understates α and the polaron's mass where it flattens further out. Where it doesn't reach the phonons' energy, the parabola is fitted where it comes nearest to that, and is rough. In the coupling, a split-off band counts by its Boltzmann factor at 300 K, or is left out if it's over 0.04 eV away and flat in some direction. A polaron's mass is the conductivity mass times the factor that Feynman's whole solution gives for the ellipsoid that best fits its band."]}, "run_times": {"this_property": ["r²SCAN DFPT Γ-point phonons, permittivity and Born charges with their ground state (44 atoms, 24 k-points, further k-points of its own for the field's response): 7 s on one H100 GPU.", "r²SCAN single point with band energies, 2 runs (44 atoms, 24 k-points, bands at 105 k-points): 35 to 64 s each on 16 vCPUs (Intel Xeon).", "Together these used 26 vCPU-minutes and 7 s of an H100."]}}